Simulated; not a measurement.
{"formula": "CrTiWO6", "space_group": "P4_2nm", "property": "electric field gradients and quadrupole couplings", "method": {"name": "r²SCAN+U (U = 1 eV on Cr, 1.4 eV on Ti and 3 eV on W)", "program": "dft", "known_error": "In our tests on 74 crystals, none a known magnet or with a U, 83 quadrupole couplings lay typically 10% from the measured ones, but small ones can be far off, and in four salts with nearly degenerate d orbitals Fe's Mössbauer splittings were mostly 1.6 to 3 times too large."}, "notes": ["The gradients are for atoms at rest. Vzz is the tensor's principal value of largest size. A coupling is the size of eQVzz/h, for the isotope's tabulated quadrupole moment Q (Stone, IAEA, INDC(NDS)-0833, 2021). A site's number counts its element's sites in the structure's order.", "Spin–orbit coupling is left out, which can move the gradients at and beside W. In our tests it moved some heavy elements' by next to nothing, and Bi's in Bi₂Se₃ by over half.", "We haven't compared a gradient at W with measurement, so the known error doesn't cover it.", "The gradients are those of the magnetic state, whose order, uneven filling of the orbitals or slight distortion can give a site a gradient or an asymmetry that the structure's symmetry forbids. Where it makes a site's atoms differ, the largest is given. An NQR line leaves out the hyperfine field of that order, which would split it.", "The remaining notes are on the crystal's structure and ground state.", "The gap in r²SCAN+U may be too narrow, but a U on Mo or W can also open a gap in a crystal that is really a metal.", "The magnetic orders were compared without spin–orbit coupling, which is strong on W, and can change which is lowest.", "r²SCAN+U can choose the wrong magnetic order, or give one to a crystal that really has none."], "caution": "Some of these results are doubtful; see the notes after them.", "structure": {"cell": {"a": 4.573, "c": 9.117}, "sites": [["Cr", "2a", 0, 0, 0], ["Ti", "2a", 0, 0, 0.3384], ["W", "2a", 0, 0, 0.6665], ["O", "4c", 0.196, 0.196, 0.4956], ["O", "4c", 0.1961, 0.1961, 0.833], ["O", "4c", 0.2016, 0.2016, 0.167]], "relaxed_in": "r²SCAN+U (U = 1 eV on Cr, 1.4 eV on Ti and 3 eV on W)", "starting_structure": "a calculated one from the Alexandria database"}, "values": {"sites": {"Cr": {"Vzz_1e21_V_per_m2": -2.03, "asymmetry": 0.79, "isotope": "53Cr", "quadrupole_coupling_size_MHz": 7.35, "highest_NQR_line_MHz": 4.04}, "Ti": {"Vzz_1e21_V_per_m2": 2.4, "asymmetry": 0.54, "Vzz_axis": "at right angles to c", "isotope": "49Ti", "quadrupole_coupling_size_MHz": 14.3, "highest_NQR_line_MHz": 2.98}, "W": {"Vzz_1e21_V_per_m2": -13.0, "asymmetry": 0.49}, "O1": {"Vzz_1e21_V_per_m2": -3.56, "asymmetry": 0.88, "isotope": "17O", "quadrupole_coupling_size_MHz": 2.21, "highest_NQR_line_MHz": 0.595}, "O2": {"Vzz_1e21_V_per_m2": -3.84, "asymmetry": 0.05, "isotope": "17O", "quadrupole_coupling_size_MHz": 2.38, "highest_NQR_line_MHz": 0.713}, "O3": {"Vzz_1e21_V_per_m2": -3.44, "asymmetry": 0.65, "isotope": "17O", "quadrupole_coupling_size_MHz": 2.13, "highest_NQR_line_MHz": 0.596}}}, "ground_state": {"method": "r²SCAN+U", "program": "dft", "energy_above_hull_meV_per_atom": 6, "magnetic_order": "ferromagnetic"}, "notes_on_the_results": {"notes": ["Where the asymmetry is near 1, Vzz's sign and axis say little.", "The remaining notes are on the crystal's structure and ground state.", "The electrons with a U may settle in several states, and this is the lowest that a search found in this cell."]}, "run_times": {"this_property": ["r²SCAN+U single point with electric field gradients (18 atoms, 196 k-points, spin-polarised): 57 s on 4 vCPUs (AMD EPYC)."]}}